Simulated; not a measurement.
{"formula": "BaAuZn", "space_group": "C2/m", "property": "plasma frequency and Fermi velocity", "method": {"name": "r²SCAN", "program": "The DFT code and BoltzTraP2 26.3.1", "known_error": "In our tests on 28 metals, its plasma frequencies missed the measured ones by 13% in the median and were mostly too high, most of all in the magnets Fe and FeSn, at 1.7 and 2.6 times the measured."}, "notes": ["BoltzTraP2 interpolated the bands from 2570 irreducible k-points. The sums over the Fermi surface are at 300 K, without spin–orbit coupling. The plasma frequency is Drude's, unscreened. All electrons are taken to have one mean free path λ, which isn't calculated. Correlations that make electrons heavier are left out."], "caution": "The crystal's structure or ground state is in some doubt; see the notes after the results.", "structure": {"cell": {"a": 11.78, "b": 4.461, "c": 7.769, "beta": 126.34}, "sites": [["Ba", "4i", 0.0587, 0, 0.2972], ["Au", "4i", 0.3398, 0, 0.2905], ["Zn", "4i", 0.2944, 0, 0.9033]], "relaxed_in": "r²SCAN", "starting_structure": "a guess, made by putting other elements into a known structure and scaling its cell"}, "values": {"plasma_frequency_eV": 3.59, "rms_fermi_velocity_1e5_m_per_s": 4.85, "resistivity_times_mean_free_path_1e-16_ohm_m2": 20.2, "lowest_plasma_frequency_eV": 2.77, "highest_plasma_frequency_eV": 4.16, "resistivity_times_mean_free_path_along_best_axis_1e-16_ohm_m2": 16.0, "resistivity_times_mean_free_path_along_worst_axis_1e-16_ohm_m2": 31.9}, "ground_state": {"method": "r²SCAN", "program": "dft", "energy_above_hull_meV_per_atom": 43, "magnetic_order": "none"}, "notes_on_the_results": {"notes": ["The plasma frequency is 4.16 eV along b, 3.71 at 3° from the normal to the ab plane and 2.77 at 3° from a, with a root mean square of 3.59. On their own k-mesh, these sums have 0.58 states per eV and atom at the Fermi level.", "The resistivity times λ is 16.0 × 10⁻¹⁶ Ω m² along b, 18.4 at 2° from the normal to the ab plane and 31.9 at 2° from a, with a harmonic mean of 20.2.", "The remaining notes are on the crystal's structure and ground state.", "The crystal's relaxation moved far from the starting structure.", "Another structure of this formula, one from OQMD in space group P6_3/mmc, lies 42 meV per atom below the crystal."]}, "run_times": {"this_property": ["r²SCAN single point with band energies (6 atoms, 288 k-points, bands at 128 k-points): 43 s on 4 vCPUs (Intel Xeon).", "r²SCAN single point with band energies, 7 runs (6 atoms, 288 k-points): from 13 s (bands at 320 k-points) to 38 s (bands at 352 k-points) on 16 vCPUs (Intel Xeon), summing to 2.5 min.", "BoltzTraP2, band interpolation and Boltzmann transport, 4 runs (6 atoms, 4 bands): from 4 s (128 irreducible k-points) to 34 s (2,570 irreducible k-points) on 4 vCPUs (AMD EPYC), summing to 50 s.", "Together these used 47 vCPU-minutes."]}}